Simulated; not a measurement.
{"formula": "Ag2Sc2TiS6", "space_group": "P-31m", "property": "phonon spectrum", "method": {"name": "harmonic phonons by finite displacements in r²SCAN", "program": "The DFT code for the forces and phonopy 4.13 for the interpolation, with our own scripts for the force constants and sums", "known_error": "In our tests of r²SCAN on insulators without moments, the highest optical frequency at Γ, without any longitudinal shift, was typically 1.3% from the measured one (91 crystals) and the entropy at 298 K 1.2% (62), with nine in ten within about 6 and 4%, but one soft polar mode was 30% too low."}, "notes": ["The force constants are from frozen waves at 4 distinct wavevectors, on a superlattice that is at least 12 Å across.", "The LO–TO splitting is from Born charges and ε∞ found by perturbation theory with r²SCAN.", "The optical frequencies at Γ are without the shift of the longitudinal modes.", "The sums over the modes are given whether or not the crystal survives to each temperature, and leave out anharmonicity and thermal expansion.", "An instability between the calculated wavevectors could be missed, as could a weak one to a uniform strain.", "The Debye temperature is that of a Debye spectrum with the same mean frequency, and can lie far from the usual one, which rests on the sound waves.", "The dispersion's lines are in the reciprocal axes of the conventional cell, and run from Γ up to the wave that doubles the primitive cell. A point with * is interpolated, which is least sure for the lowest branches, and can make a real mode imaginary. At ζ = 0 the longitudinal modes have their shift for that direction.", "The remaining notes are on the crystal's structure and ground state.", "r²SCAN puts Cu's and Ag's filled d levels too high, so such a compound's gap is typically 0.6 to 1.1 eV too narrow, and can close."], "values": {"has_imaginary_modes": false, "highest_frequency_cm-1": 389, "optical_frequencies_at_gamma_cm-1": [47, 47, 48, 48, 80, 113, 117, 152, 174, 174, 194, 194, 211, 211, 224, 224, 250, 250, 254, 255, 255, 273, 278, 278, 292, 294, 294, 298, 324, 341], "highest_longitudinal_frequency_at_gamma_cm-1": 384, "frequencies_at_zone_boundary_cm-1": {"A": [26, 26, 36, 36, 46, 46, 82, 96, 102, 129, 158, 176, 176, 194, 194, 208, 208, 223, 223, 230, 230, 238, 238, 262, 274, 286, 297, 297, 297, 302, 302, 319, 389], "M": [33, 34, 40, 48, 69, 73, 102, 108, 115, 129, 138, 143, 172, 175, 186, 208, 218, 225, 227, 235, 237, 246, 247, 274, 279, 280, 293, 294, 295, 318, 331, 340, 348], "L": [33, 36, 36, 53, 84, 85, 103, 113, 125, 128, 132, 138, 172, 173, 188, 194, 215, 223, 228, 233, 245, 247, 249, 272, 275, 281, 294, 308, 314, 317, 318, 321, 329]}, "dispersion_cm-1": {"(ζ, 0, 0)": {"ζ = 0": [0, 0, 0, 47, 47, 48, 50, 80, 113, 117, 152, 174, 194, 194, 197, 211, 224, 224, 248, 250, 254, 255, 255, 273, 276, 278, 292, 294, 294, 298, 324, 341, 346], "ζ = 1/4*": [29, 31, 39, 46, 47, 74, 80, 101, 108, 120, 142, 158, 167, 187, 201, 211, 224, 230, 231, 239, 243, 248, 258, 260, 281, 286, 287, 298, 313, 314, 324, 325, 349], "ζ = 1/2": [33, 34, 40, 48, 69, 73, 102, 108, 115, 129, 138, 143, 172, 175, 186, 208, 218, 225, 227, 235, 237, 246, 247, 274, 279, 280, 293, 294, 295, 318, 331, 340, 348]}, "(ζ, ζ, 0)": {"ζ = 0": [0, 0, 0, 47, 47, 48, 50, 80, 113, 117, 152, 174, 194, 194, 197, 211, 224, 224, 248, 250, 254, 255, 255, 273, 276, 278, 292, 294, 294, 298, 324, 341, 346], "ζ = 1/3*": [29, 37, 37, 47, 75, 75, 111, 123, 123, 126, 126, 127, 176, 186, 186, 214, 214, 216, 227, 227, 231, 245, 263, 270, 270, 282, 282, 287, 287, 305, 347, 353, 353], "ζ = 1/2": [33, 34, 40, 48, 69, 73, 102, 108, 115, 129, 138, 143, 172, 175, 186, 208, 218, 225, 227, 235, 237, 246, 247, 274, 279, 280, 293, 294, 295, 318, 331, 340, 348]}, "(0, 0, ζ)": {"ζ = 0": [0, 0, 0, 47, 47, 48, 48, 80, 113, 129, 152, 174, 174, 194, 194, 211, 211, 224, 224, 250, 250, 255, 255, 260, 273, 278, 278, 292, 294, 294, 298, 324, 384], "ζ = 1/4*": [16, 16, 42, 42, 48, 48, 61, 81, 112, 129, 155, 175, 175, 194, 194, 209, 209, 224, 224, 239, 239, 244, 244, 261, 273, 289, 290, 290, 298, 298, 298, 321, 386], "ζ = 1/2": [26, 26, 36, 36, 46, 46, 82, 96, 102, 129, 158, 176, 176, 194, 194, 208, 208, 223, 223, 230, 230, 238, 238, 262, 274, 286, 297, 297, 297, 302, 302, 319, 389]}}, "density_of_states": {"bin_width_cm-1": 20, "percent_of_modes": [0, 7, 6, 3, 4, 6, 6, 4, 3, 6, 5, 10, 8, 6, 11, 5, 5, 3, 0, 0]}, "mean_frequency_cm-1": 195, "mean_frequency_by_element_cm-1": {"Ag": 57, "Sc": 213, "Ti": 182, "S": 238}, "debye_temperature_of_the_mean_frequency_K": 375, "widest_gap_cm-1": 0, "zero_point_energy_meV_per_atom": 36.3, "vibrational_free_energy_meV_per_atom": {"50 K": 35, "100 K": 31, "200 K": 13, "298 K": -15, "600 K": -145, "1000 K": -375}, "vibrational_entropy_J_per_K_mol_atoms": {"50 K": 4.5, "100 K": 11.3, "200 K": 23.4, "298 K": 32.2, "600 K": 48.8, "1000 K": 61.3}, "isochoric_heat_capacity_J_per_K_mol_atoms": {"50 K": 6.4, "100 K": 13.7, "200 K": 20.7, "298 K": 22.8, "600 K": 24.4, "1000 K": 24.7}, "isochoric_specific_heat_at_298_K_J_per_g_K": 0.46, "mean_on_site_force_constant_N_per_m": {"Ag": 27, "Sc": 140, "Ti": 113, "S": 115}, "rms_displacement_along_one_axis_at_298_K_Å": {"Ag": 0.186, "Sc": 0.093, "Ti": 0.105, "S": 0.092}, "rms_displacement_along_one_axis_at_0_K_Å": {"Ag": 0.058, "Sc": 0.047, "Ti": 0.05, "S": 0.051}, "rms_displacement_by_axis_at_298_K_Å": {"Ag": {"c": 0.11, "perpendicular to c": 0.215}, "Sc": {"c": 0.099, "perpendicular to c": 0.089}, "Ti": {"c": 0.118, "perpendicular to c": 0.098}, "S": {"c": 0.097, "perpendicular to c": 0.09}}}, "structure": {"cell": {"a": 6.267, "c": 6.348}, "sites": [["Ag", "2c", "1/3", "2/3", 0], ["Sc", "2d", "1/3", "2/3", 0.5], ["Ti", "1b", 0, 0, 0.5], ["S", "6k", 0.3187, 0, 0.2746]], "relaxed_in": "r²SCAN", "starting_structure": "a calculated one from the Alexandria database"}, "ground_state": {"method": "r²SCAN", "program": "dft", "energy_above_hull_meV_per_atom": 18, "magnetic_order": "none"}, "notes_on_the_results": {"notes": ["The zone's boundary is listed only where a wave doubles the cell. The softest mode there has 43% of its kinetic energy on S, 22% on Ag, 22% on Sc and 13% on Ti, and moves the atoms mostly perpendicular to c.", "The spectrum has no gap wider than 6 cm⁻¹."]}, "run_times": {"this_property": ["r²SCAN single point, 38 runs: from 17 s (11 atoms, 288 k-points) to 64 s (22 atoms, 144 k-points) on 16 vCPUs, summing to 23 min.", "r²SCAN DFPT permittivity and Born charges with their ground state (11 atoms, 5×5×5 k-mesh, further k-points of its own for the field's response): 27 s on 16 vCPUs (AMD EPYC).", "phonopy, phonon spectrum and thermal properties from given force constants (11 atoms): 3 s on 4 vCPUs (AMD EPYC).", "phonopy, phonon density of states from given force constants (11 atoms): 2 s on 4 vCPUs (AMD EPYC).", "phonopy, phonon dispersion from given force constants (11 atoms): 1 s on 4 vCPUs (AMD EPYC).", "Together these used 6.2 vCPU-hours."]}}